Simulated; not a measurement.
{"material": "amorphous Nb₀.₉Zr₀.₁O₂.₄₅ on monolayer WS₂", "family": "amorphous insulators on monolayer channels", "design": {"channel": "WS2", "host": "Nb", "guest": "Zr", "share": 0.1, "nitrogen": 0}, "what": "one periodic stack of amorphous Nb₀.₉Zr₀.₁O₂.₄₅ and monolayer WS₂, with two interfaces", "formula": "Nb28W12Zr3H8O80S24", "method": "A stack is periodic, with one perfect trigonal prismatic sheet of 12 formula units between the two faces of a film of the insulator. The film was melted and quenched alone by the learned potential PET-MAD, with every mass set to 25 u, and four hydrogens on each face, which extra anions balance (two H₂O in an oxide). Restraints kept it within 21 Å, the anions apart, and each hydrogen on an anion near its face. That potential, with D3's dispersion, laid the sheet on the film and set the stack's height. Then r²SCAN+rVV10 relaxed its atoms for up to about eight steps at Γ, and r²SCAN at one other k-point lined up the sheet and the film's middle by the potentials at their atoms. The insulator's edges are medians over 6 cells of the glass alone, which PET-MAD quenched and r²SCAN relaxed. They are from PBE0 with 1/ε∞ of exact exchange, in one snapshot of PET-MAD's zero-point and 300 K vibrations. The sheet is cut from the 2H crystal, as r²SCAN+rVV10 relaxes that. Its edges are the free sheet's in HSE06, each moved as spin–orbit coupling moves r²SCAN's. The code is our DFT code, but for the crystal, the spin–orbit shifts and the glass's ε∞, which are VASP's.", "check_against_measurements": {"summary": "This method failed its check, against 20 barriers for holes by photoemission on MoS₂ and WS₂ of one or more layers. A change of insulator was 1.31 eV off (root mean square), where 0.5 was allowed and predicting no change gives 1.28. The values were 1.0 eV off, and the worst, one each of TiO₂ and ZnO, 2.5 eV. Three changes of channel on silica were 0.95 eV off, against 0.57. Six conduction edges by internal photoemission were from 0.4 eV too low to 1.4 eV too high. These figures are from before hydrogen was tethered to the anions in the melt. The channel's gap, which the barrier for electrons subtracts, is unchecked, as are the density, the permittivity and the bonds.", "properties": {}}, "caveats": ["The barriers rest on the dipoles of the film's faces, which the potential and the assumed amount of hydrogen set, and the standard errors leave that out. The potential feels no long-range field, and nothing keeps a film unpolarised. So a stack's barriers are for the film's middle, between faces whose own can differ by 2 eV. An insulator that is grown on a sheet may meet it quite differently, and its screening of the sheet's gap isn't included.", "A stack has a gap if r²SCAN gives it over 0.3 eV at its one k-point. The others are averaged in, and the mean is unsound if they are the majority.", "By our own rule, a cell is partly crystallised if its cations' strongest Bragg peak is over half a perfect crystal's. Glassy ones have 0.15 to 0.4 of it, and some lie between.", "The hybrid's gaps of these glasses can miss those of real films by about 2 eV either way. Silica's is 9.9 eV against a measured 8.9 (Afanas'ev and Stesmans, 2000).", "The quick quench leaves defects in some films, such as molecules of water, or silicon with under four anions."], "this_stack": {"electron_barrier_ev": 0.468, "hole_barrier_ev": 2.823, "r2scan_gap_at_one_k_point_ev": 1.769}, "mean_of_all_stacks": {"electron_barrier_ev": 0.109, "hole_barrier_ev": 3.181, "percent_with_a_gap": 100.0}, "partly_crystallised": false, "strongest_bragg_peak_of_the_cations": 0.261, "closest_pair_across_without_hydrogen": {"atoms": "S–O", "angstrom": 2.96}, "hydrogens_on_no_anion": 0, "oxygens_with_two_or_more_hydrogens": 2, "quench_ps": 13.8, "structure_from_learned_potential": {"lattice_angstrom": [[10.97, 0.0, 0.0], [-5.485, 9.5, 0.0], [0.0, 0.0, 28.401]], "sites_fractional": [["W", 0.1658, 0.6552, 0.0561], ["S", 0.8331, 0.3228, 0.0014], ["S", 0.8321, 0.3228, 0.1112], ["W", 0.333, 0.9885, 0.0556], ["S", 0.9991, 0.6552, 0.0012], ["S", 0.999, 0.6559, 0.1109], ["W", 0.1665, 0.1557, 0.0557], ["S", 0.8325, 0.8222, 0.0011], ["S", 0.8325, 0.8221, 0.1112], ["W", 0.3327, 0.4889, 0.056], ["S", 0.9994, 0.1561, 0.0013], ["S", 0.0007, 0.156, 0.1111], ["W", 0.4998, 0.8222, 0.0557], ["S", 0.1646, 0.4873, 0.0019], ["S", 0.1663, 0.4893, 0.1111], ["W", 0.4996, 0.3223, 0.0556], ["S", 0.1658, 0.9887, 0.0009], ["S", 0.1666, 0.9894, 0.1106], ["W", 0.6659, 0.656, 0.0561], ["S", 0.333, 0.323, 0.0007], ["S", 0.3332, 0.3219, 0.1102], ["W", 0.8326, 0.9888, 0.0562], ["S", 0.4992, 0.6549, 0.0009], ["S", 0.4991, 0.6555, 0.1107], ["W", 0.666, 0.155, 0.056], ["S", 0.3321, 0.8207, 0.0007], ["S", 0.3329, 0.8222, 0.1107], ["W", 0.8321, 0.489, 0.0561], ["S", 0.5001, 0.1558, 0.0007], ["S", 0.499, 0.1559, 0.1106], ["W", 0.9991, 0.8223, 0.0559], ["S", 0.6665, 0.4898, 0.0011], ["S", 0.6651, 0.4893, 0.1109], ["W", 0.9988, 0.3219, 0.0566], ["S", 0.6668, 0.989, 0.0009], ["S", 0.6658, 0.9885, 0.1111], ["O", 0.2956, 0.6639, 0.684], ["O", 0.4039, 0.0478, 0.619], ["Nb", 0.7, 0.5056, 0.8489], ["O", 0.2019, 0.8055, 0.7364], ["Nb", 0.6281, 0.7254, 0.2697], ["Nb", 0.2892, 0.8832, 0.7922], ["Nb", 0.2096, 0.971, 0.6221], ["O", 0.0239, 0.0806, 0.3913], ["O", 0.2227, 0.2587, 0.5688], ["O", 0.7345, 0.1573, 0.4173], ["O", 0.6444, 0.302, 0.3632], ["O", 0.5357, 0.6746, 0.7283], ["Nb", 0.2033, 0.5586, 0.8395], ["O", 0.2102, 0.0079, 0.4554], ["O", 0.5744, 0.1481, 0.2803], ["Nb", 0.3098, 0.1692, 0.745], ["O", 0.9136, 0.6255, 0.6805], ["O", 0.9111, 0.8941, 0.5259], ["O", 0.7172, 0.602, 0.4969], ["O", 0.1875, 0.5093, 0.4373], ["O", 0.6873, 0.9001, 0.6363], ["Nb", 0.75, 0.7847, 0.4944], ["O", 0.3202, 0.6202, 0.7843], ["O", 0.0236, 0.5207, 0.7433], ["O", 0.2536, 0.586, 0.9046], ["O", 0.33, 0.1464, 0.3776], ["O", 0.1522, 0.7884, 0.6388], ["O", 0.2206, 0.339, 0.659], ["Nb", 0.368, 0.4105, 0.3205], ["Nb", 0.0496, 0.1845, 0.3271], ["O", 0.6595, 0.6744, 0.2156], ["Nb", 0.07, 0.0917, 0.5477], ["O", 0.7085, 0.9388, 0.3629], ["O", 0.3139, 0.4514, 0.8395], ["O", 0.606, 0.5914, 0.815], ["O", 0.3068, 0.535, 0.568], ["Zr", 0.6771, 0.0588, 0.3079], ["O", 0.5384, 0.4224, 0.8916], ["O", 0.8189, 0.7959, 0.4283], ["Nb", 0.8637, 0.4169, 0.7838], ["O", 0.4457, 0.3012, 0.6294], ["O", 0.4316, 0.8023, 0.6098], ["O", 0.8292, 0.608, 0.8987], ["Nb", 0.1187, 0.646, 0.6885], ["O", 0.3311, 0.4681, 0.1935], ["Nb", 0.4267, 0.7185, 0.5523], ["O", 0.2111, 0.7405, 0.84], ["O", 0.913, 0.5178, 0.3974], ["Nb", 0.5902, 0.9567, 0.4195], ["O", 0.4505, 0.7464, 0.4062], ["O", 0.007, 0.4678, 0.6533], ["O", 0.7745, 0.2001, 0.772], ["Nb", 0.4806, 0.1676, 0.3359], ["O", 0.9179, 0.1507, 0.6716], ["O", 0.2594, 0.0429, 0.7967], ["O", 0.2854, 0.019, 0.2911], ["O", 0.4769, 0.1617, 0.7321], ["Nb", 0.0917, 0.1634, 0.677], ["O", 0.4545, 0.9832, 0.4505], ["O", 0.4026, 0.37, 0.7536], ["Zr", 0.5267, 0.4257, 0.4962], ["O", 0.741, 0.3855, 0.7295], ["O", 0.6189, 0.7795, 0.5434], ["O", 0.6779, 0.9091, 0.4635], ["O", 0.8898, 0.1993, 0.3165], ["O", 0.7121, 0.1938, 0.6701], ["Nb", 0.4529, 0.5516, 0.7761], ["O", 0.3406, 0.7865, 0.5121], ["O", 0.475, 0.968, 0.7886], ["Nb", 0.2055, 0.1636, 0.4269], ["Nb", 0.3791, 0.5626, 0.4242], ["O", 0.4786, 0.5974, 0.4789], ["Nb", 0.3776, 0.4201, 0.607], ["O", 0.6626, 0.1305, 0.5829], ["O", 0.8647, 0.5815, 0.8052], ["Nb", 0.8261, 0.4396, 0.6674], ["O", 0.06, 0.0281, 0.6262], ["O", 0.5013, 0.2452, 0.5357], ["O", 0.1289, 0.1688, 0.7424], ["O", 0.3471, 0.3379, 0.4514], ["Nb", 0.7585, 0.3382, 0.4224], ["O", 0.9027, 0.3948, 0.4727], ["O", 0.5183, 0.0158, 0.3564], ["Nb", 0.7787, 0.085, 0.6197], ["Nb", 0.6248, 0.1163, 0.7302], ["O", 0.1767, 0.9851, 0.558], ["Nb", 0.5522, 0.2261, 0.5938], ["O", 0.0158, 0.4316, 0.831], ["O", 0.4601, 0.3218, 0.3014], ["O", 0.9978, 0.0065, 0.3076], ["O", 0.212, 0.3187, 0.3702], ["O", 0.077, 0.6977, 0.4912], ["O", 0.755, 0.732, 0.3153], ["O", 0.202, 0.7597, 0.4141], ["O", 0.468, 0.5152, 0.3755], ["O", 0.7203, 0.4017, 0.6122], ["O", 0.0943, 0.147, 0.4848], ["O", 0.2372, 0.0798, 0.6858], ["Nb", 0.2556, 0.8645, 0.4663], ["O", 0.644, 0.9067, 0.2636], ["Nb", 0.0467, 0.5619, 0.4465], ["O", 0.4382, 0.5801, 0.2862], ["O", 0.5136, 0.4795, 0.561], ["O", 0.9154, 0.116, 0.5738], ["Zr", 0.8497, 0.878, 0.367], ["Nb", 0.4984, 0.7613, 0.6677], ["O", 0.5592, 0.933, 0.7078], ["O", 0.1909, 0.3032, 0.2831], ["O", 0.6942, 0.342, 0.8318], ["O", 0.6231, 0.3445, 0.4552], ["O", 0.4843, 0.5956, 0.6424], ["H", 0.3034, 0.0274, 0.2578], ["H", 0.2793, 0.4214, 0.2216], ["H", 0.4292, 0.5161, 0.2024], ["H", 0.1928, 0.0082, 0.2963], ["H", 0.2629, 0.6637, 0.9232], ["H", 0.927, 0.6588, 0.8898], ["H", 0.5156, 0.3539, 0.9161], ["H", 0.3515, 0.4281, 0.8668]]}, "structure_after_r2scan": {"lattice_angstrom": [[10.97, 0.0, 0.0], [-5.485, 9.5, 0.0], [0.0, 0.0, 28.401]], "sites_fractional": [["W", 0.1303, 0.6032, 0.0526], ["S", 0.7965, 0.2703, 0.9971], ["S", 0.7964, 0.2706, 0.1076], ["W", 0.297, 0.938, 0.0524], ["S", 0.9646, 0.6037, 0.9974], ["S", 0.9634, 0.604, 0.1075], ["W", 0.1304, 0.1042, 0.0522], ["S", 0.7971, 0.7716, 0.9969], ["S", 0.7973, 0.7708, 0.1074], ["W", 0.2968, 0.4374, 0.0526], ["S", 0.9634, 0.1042, 0.9971], ["S", 0.9638, 0.1039, 0.1076], ["W", 0.4645, 0.7706, 0.0524], ["S", 0.1294, 0.436, 0.9974], ["S", 0.1294, 0.4367, 0.1077], ["W", 0.4637, 0.2707, 0.0523], ["S", 0.1305, 0.9377, 0.997], ["S", 0.1301, 0.9375, 0.1075], ["W", 0.6307, 0.6044, 0.0521], ["S", 0.2972, 0.2713, 0.997], ["S", 0.297, 0.2704, 0.1074], ["W", 0.7969, 0.9374, 0.0523], ["S", 0.4637, 0.6036, 0.997], ["S", 0.4646, 0.6043, 0.1074], ["W", 0.6299, 0.1038, 0.0524], ["S", 0.2973, 0.7711, 0.9977], ["S", 0.2974, 0.7707, 0.1076], ["W", 0.7965, 0.4371, 0.0523], ["S", 0.4636, 0.1042, 0.997], ["S", 0.4635, 0.1042, 0.1077], ["W", 0.9636, 0.771, 0.0522], ["S", 0.6301, 0.4371, 0.9971], ["S", 0.6302, 0.4377, 0.1076], ["W", 0.9631, 0.2705, 0.0525], ["S", 0.6302, 0.9373, 0.9971], ["S", 0.6304, 0.9373, 0.1077], ["O", 0.3169, 0.6899, 0.6873], ["O", 0.4068, 0.0899, 0.6156], ["Nb", 0.7161, 0.5306, 0.8491], ["O", 0.2159, 0.823, 0.7407], ["Nb", 0.6684, 0.749, 0.2696], ["Nb", 0.3076, 0.9062, 0.7953], ["Nb", 0.2108, 0.9869, 0.6239], ["O", 0.05, 0.1181, 0.3963], ["O", 0.193, 0.2579, 0.5907], ["O", 0.7254, 0.1524, 0.4165], ["O", 0.6474, 0.3008, 0.3634], ["O", 0.55, 0.6872, 0.7236], ["Nb", 0.2289, 0.5808, 0.8418], ["O", 0.2045, 0.0037, 0.4577], ["O", 0.5837, 0.1552, 0.2806], ["Nb", 0.3205, 0.1889, 0.7452], ["O", 0.9326, 0.6457, 0.6878], ["O", 0.8987, 0.9196, 0.5287], ["O", 0.7263, 0.6209, 0.5126], ["O", 0.2147, 0.5128, 0.4438], ["O", 0.7063, 0.9244, 0.638], ["Nb", 0.743, 0.7933, 0.4962], ["O", 0.3425, 0.6454, 0.7849], ["O", 0.0365, 0.5324, 0.7458], ["O", 0.2694, 0.5978, 0.9068], ["O", 0.3312, 0.1507, 0.3792], ["O", 0.1703, 0.8101, 0.6432], ["O", 0.258, 0.3866, 0.668], ["Nb", 0.3857, 0.4296, 0.3109], ["Nb", 0.0695, 0.2141, 0.3298], ["O", 0.7379, 0.7278, 0.2185], ["Nb", 0.0669, 0.1015, 0.5517], ["O", 0.7206, 0.9507, 0.3639], ["O", 0.3411, 0.478, 0.8386], ["O", 0.6269, 0.6175, 0.8122], ["O", 0.2837, 0.5639, 0.5753], ["Zr", 0.6931, 0.072, 0.3091], ["O", 0.5263, 0.4297, 0.8808], ["O", 0.8322, 0.8129, 0.4332], ["Nb", 0.8837, 0.4356, 0.7896], ["O", 0.4766, 0.3633, 0.6239], ["O", 0.4471, 0.8545, 0.6179], ["O", 0.8211, 0.628, 0.9026], ["Nb", 0.1369, 0.6657, 0.6921], ["O", 0.2962, 0.4458, 0.1907], ["Nb", 0.4201, 0.7456, 0.564], ["O", 0.242, 0.7644, 0.8429], ["O", 0.9384, 0.5044, 0.3965], ["Nb", 0.5762, 0.9473, 0.4169], ["O", 0.4486, 0.7437, 0.3997], ["O", 0.0264, 0.4906, 0.6562], ["O", 0.7897, 0.2201, 0.7786], ["Nb", 0.487, 0.171, 0.3348], ["O", 0.9477, 0.1888, 0.6683], ["O", 0.272, 0.0627, 0.797], ["O", 0.2815, 0.0108, 0.296], ["O", 0.49, 0.1835, 0.7338], ["Nb", 0.1201, 0.1988, 0.6722], ["O", 0.4428, 0.977, 0.4478], ["O", 0.4151, 0.387, 0.7562], ["Zr", 0.5475, 0.4483, 0.4936], ["O", 0.7545, 0.3985, 0.7355], ["O", 0.5901, 0.7716, 0.5395], ["O", 0.6668, 0.9091, 0.4621], ["O", 0.905, 0.2194, 0.3197], ["O", 0.737, 0.2203, 0.6751], ["Nb", 0.4701, 0.5727, 0.7749], ["O", 0.3449, 0.82, 0.5213], ["O", 0.4938, 0.9967, 0.7907], ["Nb", 0.2227, 0.1693, 0.4297], ["Nb", 0.3951, 0.5577, 0.4152], ["O", 0.5356, 0.6166, 0.4591], ["Nb", 0.3704, 0.4465, 0.6064], ["O", 0.6739, 0.1587, 0.5879], ["O", 0.8801, 0.6019, 0.8073], ["Nb", 0.8462, 0.4597, 0.6739], ["O", 0.0529, 0.0223, 0.6331], ["O", 0.5405, 0.2869, 0.5365], ["O", 0.1392, 0.1848, 0.7381], ["O", 0.3678, 0.3531, 0.4456], ["Nb", 0.7731, 0.3395, 0.4224], ["O", 0.9105, 0.3846, 0.4735], ["O", 0.5205, 0.0152, 0.3541], ["Nb", 0.7921, 0.1112, 0.6225], ["Nb", 0.6436, 0.1458, 0.735], ["O", 0.1683, 0.9939, 0.56], ["Nb", 0.5706, 0.2607, 0.5962], ["O", 0.0387, 0.4562, 0.8339], ["O", 0.4579, 0.3164, 0.2997], ["O", 0.0191, 0.0322, 0.3148], ["O", 0.2384, 0.37, 0.3653], ["O", 0.083, 0.682, 0.4946], ["O", 0.7839, 0.7565, 0.3201], ["O", 0.2007, 0.7493, 0.4173], ["O", 0.4961, 0.5375, 0.3631], ["O", 0.7395, 0.4282, 0.6198], ["O", 0.1274, 0.1725, 0.4926], ["O", 0.2661, 0.1194, 0.6822], ["Nb", 0.2496, 0.8592, 0.4694], ["O", 0.6708, 0.9244, 0.2652], ["Nb", 0.0649, 0.551, 0.4493], ["O", 0.4748, 0.5889, 0.2713], ["O", 0.426, 0.4501, 0.5442], ["O", 0.9141, 0.136, 0.5734], ["Zr", 0.8669, 0.8997, 0.3716], ["Nb", 0.5198, 0.7931, 0.6702], ["O", 0.5822, 0.963, 0.7105], ["O", 0.1984, 0.3138, 0.2805], ["O", 0.7162, 0.366, 0.8379], ["O", 0.6491, 0.3747, 0.452], ["O", 0.499, 0.643, 0.6293], ["H", 0.2859, 0.9964, 0.2627], ["H", 0.24, 0.3894, 0.2169], ["H", 0.3859, 0.5113, 0.2042], ["H", 0.1943, 0.0117, 0.3018], ["H", 0.2897, 0.6781, 0.9264], ["H", 0.9073, 0.6347, 0.9144], ["H", 0.4976, 0.3501, 0.9009], ["H", 0.3975, 0.4596, 0.8619]]}, "definitions": "The barrier for holes is the channel's valence edge less the insulator's, and that for electrons is the insulator's conduction edge less the channel's. By our own rule, the glass's valence edge passes over one filled level for every 20 anions, which in oxides usually puts it 0.2 to 0.7 eV under the highest, and with nitrogen can put it further. Its conduction edge passes over up to as many empty levels that are spread over fewer than ten atoms.", "run_times": ["r²SCAN and HSE06 on the channel in our DFT code, 2 runs (3 to 12 atoms): 22 to 28 s each on 16 vCPUs (AMD EPYC, Intel Xeon).", "melt, quench and vibrations of the glass with PET-MAD, 6 runs (100 atoms): 1,898 to 2,114 s each on 4 vCPUs (AMD EPYC).", "r²SCAN relaxation of the glass in our DFT code, 6 runs (100 atoms): 199 to 458 s each on 16 vCPUs (AMD EPYC).", "levels of the glass in our DFT code, once with HSE06 and twice with dielectric-dependent PBE0, 6 runs (100 atoms): 321 to 491 s each on 16 vCPUs (AMD EPYC, Intel Xeon).", "melt and quench of the film with PET-MAD, 16 runs (119 atoms): 1,903 to 3,352 s each on 4 vCPUs (AMD EPYC).", "relaxation of the sheet on the film with PET-MAD and D3, 16 runs (155 atoms): 372 to 665 s each on 4 vCPUs (AMD EPYC, Intel Xeon).", "r²SCAN+rVV10 relaxation of the stack in our DFT code, 16 runs (155 atoms): 57 to 175 s each on 16 vCPUs (AMD EPYC, Intel Xeon)."]}